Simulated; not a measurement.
{"material": "VB₂ on Cd₂SeTe(001)", "family": "metallic compounds on III–V and II–VI semiconductors", "design": {"semiconductor": "Cd2SeTe", "face": "(001)", "contact": "VB2"}, "name": "VB₂ on Cd₂SeTe(001)", "semiconductor": "Cd2SeTe", "semiconductor_face": "(001)", "contact": "VB2", "contact_structure": "relaxed from COD 2107290", "contact_space_group": "P6/mmm", "spin": "none, so any magnetic order is left out", "terminating_element": null, "segregated_element": null, "method": "Periodic cells of alternating semiconductor and contact, each with two interfaces and its own orientation of the contact, which takes the strain. The learned potential PET-MAD chose each cell's endings and arrangement. Our DFT code then relaxed all but the semiconductor's middle in r²SCAN (PAW, 480 eV). A barrier joins r²SCAN's Fermi level to the bulk's HSE06 band edges through the electrostatic potential in that middle, with spin–orbit coupling in the valence edge. It and the interface energy are means of the cell's two interfaces. The interface energy is against the bulk semiconductor and the strained contact, whose strain energy is the learned potential's, at the chemical potentials given, which are in the middle of any range that is left free, and against the pure element for any added atoms. That with no reservoir has each cell at the potentials that favour it least, of those that the two crystals allow with the difference between the two mixed elements held as given. A relaxation has settled once its forces are under 0.12 eV/Å and the next step promises under 0.03 eV, or once they are under 0.35 eV/Å and two steps have gained under 0.03 eV.", "check_against_measurements": {"summary": "This method failed its comparison with measurements on such contacts. Against 47 published barriers of cleanly laid contacts on III–V crystals, nearly all pure metals and two on an antimony-covered face, it was 0.30 eV off (root mean square), and 0.19 eV too low on average. The difference between two contacts on one crystal was 0.22 eV off, which is worse than the 0.17 eV of predicting none, though the difference between two semiconductors under one metal did beat that. These compounds, the ordered alloys and interface energies are unchecked. So these values are this method's, and aren't known to be a real contact's.", "properties": {}}, "notes": ["with one cell, the barrier is that of the arrangement found, and another search could give a different one", "every interface is clean and at 0 K; the search lets the outer 3 to 4 Å of each crystal mix, which for a reactive metal can take up most or all of the contact, as that may be only 11 Å thick", "the search is short and can miss the lowest arrangement, and the barriers have no image lowering or band bending", "the k-mesh is shifted to leave out the zone's centre, so states at a band's very edge aren't sampled; a negative barrier means that the Fermi level lies in the band, and its size is rough", "VASP supplied the band edges' small steps from the k-mesh to the true extrema, and the spin–orbit shift", "the two mixed elements' chemical potentials differ as the energies of formation of CdSe and CdTe do, or as nearly as the contact allows", "Cd₂SeTe is an ordered crystal, which stands for the alloy with equal parts", "a parent compound's calculated gap is 0.2 to 0.4 eV too narrow, so this crystal's is probably narrower than the real alloy's", "the comparison with measurements above has no II–VI crystal; in a separate one, electron barriers on ZnS, ZnTe and CdTe were nearly 0.4 eV too low"], "caution": "Some of these results are doubtful; see the notes after them.", "electron_barrier_eV": -0.12, "hole_barrier_eV": 1.22, "hse06_band_gap_eV": 1.1, "interface_energy_J_per_m2": 1.85, "interface_energy_with_no_reservoir_J_per_m2": 3.21, "values_are": "means over the cells", "cells_without_a_result": 0, "barrier_standard_error_eV": 0.24, "barrier_standard_error_is": "from the difference between a cell's two interfaces", "chemical_potentials_against_the_elements_eV": {"Cd": -0.55, "Se": -0.95, "Te": -0.55, "V": -1.16, "B": -0.58}, "cells": [{"contact_face": "(10-10)", "contact_strains_percent": [0.5, -0.4], "area_angstrom2": 81.0, "formula": "B90Cd32Se22Te16V54", "electron_barrier_eV": -0.12, "hole_barrier_eV": 1.22, "interface_energy_J_per_m2": 1.85, "rough_electron_barriers_at_the_semiconductors_upper_and_lower_faces_from_the_field_in_its_middle_eV": [-0.36, 0.12], "k_mesh": [4, 4, 1], "largest_force_eV_per_angstrom": 0.081, "relaxation_settled": true, "thickest_mixed_layer_angstrom": 0.0, "contact_atoms": 144, "contact_atoms_over_3.6_angstrom_from_the_semiconductors": 102, "structure_from_the_learned_potential": {"lattice_angstrom": [[9.0, 0.0, 0.0], [0.0, 9.002, 0.0], [-1.42, 3.683, 41.751]], "species": ["V", "V", "V", "V", "V", "V", "V", "V", "V", "B", "B", "B", "B", "B", "B", "B", "B", "B", "B", "B", "B", "B", "B", "B", "B", "B", "B", "V", "V", "V", "V", "V", "V", "V", "V", "V", "Se", "Se", "Se", "Se", "Cd", "Cd", "Cd", "Cd", "Te", "Te", "Te", "Te", "Cd", "Cd", "Cd", "Cd", "Se", "Se", "Se", "Se", "Cd", "Cd", "Cd", "Cd", "Te", "Te", "Te", "Te", "Cd", "Cd", "Cd", "Cd", "Se", "Se", "Se", "Se", "Cd", "Cd", "Cd", "Cd", "Te", "Te", "Te", "Te", "Cd", "Cd", "Cd", "Cd", "Se", "Se", "Se", "Se", "Cd", "Cd", "Cd", "Cd", "Te", "Te", "Te", "Te", "Cd", "Cd", "Cd", "Cd", "Se", "Se", "Se", "Se", "Se", "Se", "V", "V", "V", "V", "V", "V", "V", "V", "V", "B", "B", "B", "B", "B", "B", "B", "B", "B", "B", "B", "B", "B", "B", "B", "B", "B", "B", "V", "V", "V", "V", "V", "V", "V", "V", "V", "B", "B", "B", "B", "B", "B", "B", "B", "B", "B", "B", "B", "B", "B", "B", "B", "B", "B", "V", "V", "V", "V", "V", "V", "V", "V", "V", "B", "B", "B", "B", "B", "B", "B", "B", "B", "B", "B", "B", "B", "B", "B", "B", "B", "B", "V", "V", "V", "V", "V", "V", "V", "V", "V", "B", "B", "B", "B", "B", "B", "B", "B", "B", "B", "B", "B", "B", "B", "B", "B", "B", "B"], "cartesian_positions_angstrom": [[2.168, 1.556, -18.232], [2.165, 7.561, -18.233], [5.169, 1.555, -18.223], [5.172, 7.56, -18.224], [8.165, 7.556, -18.221], [8.169, 4.556, -18.202], [8.167, 1.561, -18.212], [2.171, 4.556, -18.191], [5.168, 4.556, -18.188], [3.671, 0.055, -17.384], [0.645, 0.061, -17.366], [6.681, 0.058, -17.355], [0.682, 6.056, -17.325], [6.647, 6.044, -17.308], [6.667, 3.06, -17.294], [0.669, 3.059, -17.292], [3.672, 6.074, -17.293], [3.666, 3.036, -17.285], [2.168, 0.056, -16.584], [5.164, 0.058, -16.556], [8.171, 6.06, -16.498], [2.176, 6.096, -16.406], [2.171, 3.016, -16.391], [8.166, 0.069, -16.412], [5.155, 6.07, -16.37], [8.185, 3.048, -16.363], [5.147, 3.038, -16.363], [0.687, 7.599, -15.79], [6.657, 7.584, -15.786], [6.642, 1.532, -15.773], [0.711, 1.493, -15.766], [3.623, 4.561, -15.736], [3.656, 7.661, -15.732], [0.716, 4.59, -15.713], [3.647, 1.436, -15.724], [6.668, 4.538, -15.689], [8.165, 6.146, -14.273], [5.377, 0.068, -14.145], [1.988, 0.042, -14.032], [2.201, 4.495, -13.652], [5.167, 5.374, -13.47], [7.037, 2.705, -13.204], [2.265, 2.246, -12.191], [2.074, 6.594, -11.888], [4.772, 2.27, -11.073], [4.678, 6.705, -11.011], [8.813, 2.283, -10.953], [8.572, 6.807, -10.904], [4.572, 0.088, -9.316], [4.497, 4.444, -9.273], [-0.041, 4.576, -9.26], [8.993, 8.992, -9.24], [6.74, 9.007, -7.768], [6.718, 4.494, -7.77], [2.298, 0.007, -7.864], [2.237, 4.496, -7.833], [6.75, 6.751, -6.324], [6.75, 2.25, -6.324], [2.25, 6.751, -6.324], [2.25, 2.25, -6.324], [0.0, 6.751, -4.631], [0.0, 2.25, -4.631], [4.5, 6.751, -4.631], [4.5, 2.25, -4.631], [0.0, 0.0, -2.94], [0.0, 4.501, -2.94], [4.5, 0.0, -2.94], [4.5, 4.501, -2.94], [6.75, 9.002, -1.47], [6.75, 4.501, -1.47], [2.25, 0.0, -1.47], [2.25, 4.501, -1.47], [6.75, 6.751, 0.0], [6.75, 2.25, 0.0], [2.25, 6.751, 0.0], [2.25, 2.25, 0.0], [0.0, 6.751, 1.693], [0.0, 2.25, 1.693], [4.5, 6.751, 1.693], [4.5, 2.25, 1.693], [0.0, 0.0, 3.384], [0.0, 4.501, 3.384], [4.5, 0.0, 3.384], [4.5, 4.501, 3.384], [6.75, 9.002, 4.854], [6.75, 4.501, 4.854], [2.25, 0.0, 4.854], [2.25, 4.501, 4.854], [6.75, 6.751, 6.324], [6.75, 2.25, 6.324], [2.25, 6.751, 6.324], [2.25, 2.25, 6.324], [0.018, 6.738, 8.112], [0.029, 2.239, 7.995], [4.481, 6.746, 8.109], [4.468, 2.236, 7.995], [8.954, 4.415, 9.756], [4.544, 0.06, 9.759], [4.546, 4.422, 9.742], [8.958, 0.057, 9.748], [6.753, 0.595, 11.19], [6.745, 3.876, 11.19], [2.238, 0.464, 11.52], [2.265, 4.003, 11.522], [5.01, 6.742, 11.863], [8.483, 6.732, 11.864], [6.746, 2.236, 13.186], [6.746, 5.255, 13.282], [6.744, 8.219, 13.283], [3.594, 2.238, 13.309], [0.893, 2.232, 13.313], [0.812, 5.219, 13.383], [3.682, 8.254, 13.386], [0.811, 8.254, 13.386], [3.683, 5.222, 13.385], [8.273, 3.706, 13.964], [5.218, 0.767, 13.966], [5.218, 3.707, 13.965], [8.272, 0.766, 13.968], [2.246, 6.737, 14.043], [8.261, 6.738, 14.118], [5.23, 6.738, 14.12], [2.245, 3.721, 14.17], [2.245, 0.751, 14.172], [6.746, 3.73, 14.854], [6.745, 0.742, 14.856], [6.746, 6.737, 14.929], [0.728, 3.722, 14.94], [3.762, 3.723, 14.94], [3.762, 0.751, 14.942], [0.728, 0.749, 14.943], [0.76, 6.736, 14.952], [3.731, 6.738, 14.953], [5.254, 2.238, 15.768], [8.235, 2.237, 15.768], [8.239, 5.234, 15.798], [5.252, 8.244, 15.8], [8.239, 8.244, 15.8], [5.252, 5.234, 15.799], [2.245, 5.233, 15.842], [2.245, 8.245, 15.845], [2.245, 2.238, 15.849], [3.755, 3.734, 16.676], [3.755, 0.74, 16.678], [3.746, 6.738, 16.683], [0.735, 3.734, 16.676], [0.735, 0.74, 16.679], [0.744, 6.738, 16.683], [6.745, 3.735, 16.626], [6.745, 0.738, 16.629], [6.746, 6.738, 16.669], [2.246, 3.741, 17.532], [2.246, 0.734, 17.535], [2.246, 6.739, 17.541], [8.235, 3.735, 17.513], [8.236, 0.74, 17.516], [8.244, 6.739, 17.525], [5.256, 3.734, 17.513], [5.256, 0.74, 17.517], [5.248, 6.739, 17.526], [0.741, 2.237, 18.389], [0.742, 8.24, 18.399], [0.741, 5.239, 18.395], [6.746, 2.237, 18.371], [6.746, 8.241, 18.389], [6.746, 5.238, 18.383], [3.751, 2.237, 18.388], [3.75, 8.24, 18.399], [3.75, 5.239, 18.395], [2.246, 3.738, 19.248], [2.246, 0.735, 19.253], [2.246, 6.74, 19.258], [8.242, 3.737, 19.238], [8.242, 0.737, 19.245], [8.244, 6.739, 19.251], [5.25, 3.737, 19.239], [5.249, 0.737, 19.245], [5.248, 6.739, 19.252], [0.743, 3.738, 20.094], [0.744, 0.736, 20.105], [0.745, 6.74, 20.111], [6.746, 3.738, 20.093], [6.746, 0.737, 20.103], [6.746, 6.74, 20.108], [3.751, 3.738, 20.095], [3.749, 0.736, 20.107], [3.749, 6.74, 20.111], [8.245, 2.236, 20.954], [8.245, 8.239, 20.968], [8.245, 5.242, 20.958], [5.248, 2.236, 20.956], [5.248, 8.238, 20.971], [5.247, 5.242, 20.961], [2.247, 2.235, 20.953], [2.248, 8.239, 20.97], [2.247, 5.243, 20.957], [0.741, 3.738, 21.809], [0.75, 0.732, 21.83], [0.747, 6.745, 21.836], [6.745, 3.74, 21.812], [6.745, 0.735, 21.832], [6.746, 6.74, 21.838], [3.753, 3.738, 21.812], [3.746, 0.731, 21.834], [3.747, 6.744, 21.838], [8.239, 3.74, 22.66], [8.249, 0.732, 22.684], [8.247, 6.743, 22.702], [5.253, 3.74, 22.667], [5.245, 0.731, 22.694], [5.247, 6.744, 22.706], [2.249, 3.738, 22.646], [2.249, 0.735, 22.7], [2.249, 6.742, 22.704]]}, "structure_relaxed_in_r2scan": {"lattice_angstrom": [[9.0, 0.0, 0.0], [0.0, 9.002, 0.0], [-1.424, 3.683, 41.768]], "species": ["V", "V", "V", "V", "V", "V", "V", "V", "V", "B", "B", "B", "B", "B", "B", "B", "B", "B", "B", "B", "B", "B", "B", "B", "B", "B", "B", "V", "V", "V", "V", "V", "V", "V", "V", "V", "Se", "Se", "Se", "Se", "Cd", "Cd", "Cd", "Cd", "Te", "Te", "Te", "Te", "Cd", "Cd", "Cd", "Cd", "Se", "Se", "Se", "Se", "Cd", "Cd", "Cd", "Cd", "Te", "Te", "Te", "Te", "Cd", "Cd", "Cd", "Cd", "Se", "Se", "Se", "Se", "Cd", "Cd", "Cd", "Cd", "Te", "Te", "Te", "Te", "Cd", "Cd", "Cd", "Cd", "Se", "Se", "Se", "Se", "Cd", "Cd", "Cd", "Cd", "Te", "Te", "Te", "Te", "Cd", "Cd", "Cd", "Cd", "Se", "Se", "Se", "Se", "Se", "Se", "V", "V", "V", "V", "V", "V", "V", "V", "V", "B", "B", "B", "B", "B", "B", "B", "B", "B", "B", "B", "B", "B", "B", "B", "B", "B", "B", "V", "V", "V", "V", "V", "V", "V", "V", "V", "B", "B", "B", "B", "B", "B", "B", "B", "B", "B", "B", "B", "B", "B", "B", "B", "B", "B", "V", "V", "V", "V", "V", "V", "V", "V", "V", "B", "B", "B", "B", "B", "B", "B", "B", "B", "B", "B", "B", "B", "B", "B", "B", "B", "B", "V", "V", "V", "V", "V", "V", "V", "V", "V", "B", "B", "B", "B", "B", "B", "B", "B", "B", "B", "B", "B", "B", "B", "B", "B", "B", "B"], "cartesian_positions_angstrom": [[2.171, 1.566, -18.224], [2.166, 7.551, -18.225], [5.169, 1.566, -18.213], [5.175, 7.55, -18.218], [8.171, 7.558, -18.232], [8.165, 4.554, -18.224], [8.163, 1.558, -18.211], [2.173, 4.557, -18.187], [5.174, 4.558, -18.183], [3.673, 0.053, -17.369], [0.651, 0.065, -17.363], [6.682, 0.054, -17.36], [0.679, 6.05, -17.328], [6.652, 6.047, -17.317], [6.67, 3.066, -17.295], [0.669, 3.062, -17.306], [3.671, 6.068, -17.295], [3.67, 3.047, -17.286], [2.172, 0.058, -16.564], [5.167, 0.06, -16.536], [8.173, 6.06, -16.501], [2.169, 6.09, -16.411], [2.167, 3.016, -16.411], [8.167, 0.06, -16.422], [5.159, 6.069, -16.381], [8.186, 3.038, -16.368], [5.156, 3.045, -16.372], [0.673, 7.593, -15.787], [6.667, 7.584, -15.791], [6.656, 1.522, -15.777], [0.698, 1.506, -15.785], [3.62, 4.565, -15.743], [3.656, 7.646, -15.714], [0.72, 4.57, -15.727], [3.649, 1.464, -15.711], [6.667, 4.546, -15.69], [8.213, 6.125, -14.274], [5.367, 0.085, -14.151], [1.98, 0.05, -14.046], [2.234, 4.415, -13.646], [5.178, 5.371, -13.485], [6.962, 2.843, -13.267], [2.252, 2.202, -12.114], [2.076, 6.538, -11.92], [4.773, 2.245, -11.01], [4.67, 6.721, -10.989], [8.757, 2.281, -10.954], [8.583, 6.812, -10.889], [4.559, 0.062, -9.275], [4.49, 4.456, -9.269], [-0.04, 4.568, -9.26], [8.994, 9.001, -9.234], [6.745, 9.006, -7.74], [6.719, 4.495, -7.75], [2.285, 0.007, -7.828], [2.232, 4.496, -7.808], [6.75, 6.751, -6.324], [6.75, 2.25, -6.324], [2.25, 6.751, -6.324], [2.25, 2.25, -6.324], [0.0, 6.751, -4.631], [0.0, 2.25, -4.631], [4.5, 6.751, -4.631], [4.5, 2.25, -4.631], [0.0, 0.0, -2.94], [0.0, 4.501, -2.94], [4.5, 0.0, -2.94], [4.5, 4.501, -2.94], [6.75, 9.002, -1.47], [6.75, 4.501, -1.47], [2.25, 0.0, -1.47], [2.25, 4.501, -1.47], [6.75, 6.751, 0.0], [6.75, 2.25, 0.0], [2.25, 6.751, 0.0], [2.25, 2.25, 0.0], [0.0, 6.751, 1.693], [0.0, 2.25, 1.693], [4.5, 6.751, 1.693], [4.5, 2.25, 1.693], [0.0, 0.0, 3.384], [0.0, 4.501, 3.384], [4.5, 0.0, 3.384], [4.5, 4.501, 3.384], [6.75, 9.002, 4.854], [6.75, 4.501, 4.854], [2.25, 0.0, 4.854], [2.25, 4.501, 4.854], [6.75, 6.751, 6.324], [6.75, 2.25, 6.324], [2.25, 6.751, 6.324], [2.25, 2.25, 6.324], [0.02, 6.743, 8.07], [0.03, 2.245, 7.992], [4.48, 6.748, 8.068], [4.47, 2.241, 7.99], [8.975, 4.44, 9.765], [4.519, 0.045, 9.764], [4.518, 4.442, 9.754], [8.979, 0.044, 9.759], [6.751, 0.597, 11.176], [6.744, 3.884, 11.176], [2.247, 0.462, 11.529], [2.262, 4.019, 11.531], [4.996, 6.743, 11.852], [8.498, 6.738, 11.851], [6.746, 2.239, 13.178], [6.746, 5.25, 13.284], [6.746, 8.231, 13.283], [3.63, 2.241, 13.313], [0.858, 2.238, 13.319], [0.803, 5.222, 13.381], [3.69, 8.258, 13.381], [0.802, 8.258, 13.381], [3.69, 5.223, 13.382], [8.272, 3.709, 13.978], [5.22, 0.77, 13.977], [5.22, 3.709, 13.979], [8.272, 0.77, 13.978], [2.246, 6.741, 14.055], [8.258, 6.74, 14.112], [5.234, 6.741, 14.112], [2.245, 3.721, 14.14], [2.245, 0.758, 14.139], [6.746, 3.738, 14.865], [6.745, 0.74, 14.866], [6.746, 6.742, 14.939], [0.73, 3.724, 14.94], [3.761, 3.724, 14.94], [3.761, 0.756, 14.939], [0.73, 0.754, 14.94], [0.754, 6.74, 14.95], [3.737, 6.74, 14.951], [5.255, 2.239, 15.763], [8.237, 2.24, 15.764], [8.234, 5.232, 15.803], [5.256, 8.248, 15.804], [8.234, 8.248, 15.803], [5.258, 5.232, 15.804], [2.246, 5.246, 15.83], [2.246, 8.236, 15.83], [2.245, 2.238, 15.842], [3.752, 3.735, 16.672], [3.752, 0.744, 16.673], [3.747, 6.74, 16.681], [0.74, 3.735, 16.672], [0.739, 0.744, 16.674], [0.745, 6.741, 16.682], [6.746, 3.739, 16.631], [6.746, 0.74, 16.633], [6.745, 6.74, 16.674], [2.246, 3.739, 17.533], [2.245, 0.74, 17.534], [2.246, 6.741, 17.543], [8.236, 3.739, 17.516], [8.236, 0.738, 17.519], [8.243, 6.742, 17.531], [5.255, 3.739, 17.516], [5.255, 0.739, 17.519], [5.249, 6.741, 17.531], [0.739, 2.238, 18.397], [0.745, 8.241, 18.401], [0.745, 5.241, 18.4], [6.745, 2.237, 18.376], [6.746, 8.244, 18.401], [6.746, 5.237, 18.395], [3.753, 2.239, 18.397], [3.745, 8.242, 18.399], [3.745, 5.241, 18.4], [2.246, 3.74, 19.251], [2.246, 0.738, 19.252], [2.246, 6.743, 19.258], [8.243, 3.739, 19.241], [8.244, 0.739, 19.246], [8.245, 6.741, 19.253], [5.248, 3.74, 19.242], [5.247, 0.738, 19.247], [5.246, 6.742, 19.253], [0.743, 3.741, 20.108], [0.744, 0.736, 20.115], [0.744, 6.743, 20.12], [6.745, 3.74, 20.107], [6.745, 0.737, 20.113], [6.744, 6.741, 20.115], [3.749, 3.741, 20.108], [3.748, 0.736, 20.116], [3.747, 6.743, 20.122], [8.25, 2.238, 20.965], [8.242, 8.24, 20.97], [8.247, 5.242, 20.966], [5.242, 2.239, 20.965], [5.246, 8.239, 20.977], [5.245, 5.243, 20.969], [2.246, 2.236, 20.963], [2.247, 8.241, 20.972], [2.247, 5.246, 20.966], [0.743, 3.74, 21.826], [0.748, 0.732, 21.838], [0.747, 6.748, 21.844], [6.744, 3.74, 21.825], [6.744, 0.736, 21.836], [6.744, 6.743, 21.844], [3.748, 3.74, 21.827], [3.744, 0.734, 21.841], [3.746, 6.748, 21.848], [8.241, 3.741, 22.679], [8.247, 0.736, 22.696], [8.245, 6.743, 22.708], [5.248, 3.739, 22.683], [5.243, 0.736, 22.704], [5.245, 6.743, 22.717], [2.248, 3.743, 22.674], [2.246, 0.735, 22.712], [2.246, 6.741, 22.716]]}}], "notes_on_the_results": {"notes": ["in cell 1 the two interfaces together are rich in the semiconductor's anions, as the search could choose among a face's endings and add atoms; a real contact with fewer to draw on could have another barrier", "at electron barriers under 0.14 eV the Fermi level is inside r²SCAN's own conduction band, whose electrons may hold the barrier up", "the search could add or remove atoms at the chemical potentials given, as if from a reservoir, and the interface energy includes what that gained; had the two crystals been their only source, with pure elements left over or the alloy's proportions shifted, the same cells would give 3.21 J/m², or less if those elements reacted in turn", "along (001) this ordered alloy is a stack of pure planes, and the search tried only three of each face's four endings, so which parent compound's layer meets the contact, and a surplus of up to a plane, may come from that limit or from only a slight preference"]}, "run_times": ["structure search with the learned potential PET-MAD, 3 runs (102 to 214 atoms): 629 to 1,354 s each on 16 vCPUs (AMD EPYC).", "r²SCAN relaxation in our DFT code (214 atoms): 475 s on 16 vCPUs (AMD EPYC).", "r²SCAN single point in our DFT code (214 atoms): 639 s on 60 vCPUs (Intel Xeon)."]}